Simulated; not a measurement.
{"formula": "Mg3Ga2", "space_group": "Immm", "property": "electric field gradients and quadrupole couplings", "method": {"name": "r²SCAN", "program": "dft", "known_error": "In our tests on 74 crystals, 83 quadrupole couplings of various elements lay typically 10% from the measured ones, and within 25% four times in five, though small ones can be far off."}, "notes": ["The gradients are for atoms at rest. Vzz is the tensor's principal value of largest size. A coupling is the size of eQVzz/h, for the isotope's tabulated quadrupole moment Q (Stone, IAEA, INDC(NDS)-0833, 2021). A site's number counts its element's sites in the structure's order."], "caution": "Some of these results are doubtful; see the notes after them.", "structure": {"cell": {"a": 4.371, "b": 5.787, "c": 7.918}, "sites": [["Mg", "2a", 0, 0, 0], ["Mg", "4j", 0.5, 0, 0.3027], ["Ga", "4h", 0, 0.2197, 0.5]], "relaxed_in": "r²SCAN", "starting_structure": "a calculated one from the Alexandria database"}, "values": {"sites": {"Mg1": {"Vzz_1e21_V_per_m2": 2.17, "asymmetry": 0.24, "isotope": "25Mg", "quadrupole_coupling_size_MHz": 10.5, "highest_NQR_line_MHz": 3.1}, "Mg2": {"Vzz_1e21_V_per_m2": -0.54, "asymmetry": 0.76, "isotope": "25Mg", "quadrupole_coupling_size_MHz": 2.59, "highest_NQR_line_MHz": 0.713}, "Ga": {"Vzz_1e21_V_per_m2": -3.05, "asymmetry": 0.15, "Vzz_axis": "along a", "isotope": "69Ga", "quadrupole_coupling_size_MHz": 12.6, "highest_NQR_line_MHz": 6.33}}}, "ground_state": {"method": "r²SCAN", "program": "dft", "energy_above_hull_meV_per_atom": 35, "magnetic_order": "none"}, "notes_on_the_results": {"notes": ["By Löwdin's projections, Ga's p orbital along the axis of Vzz holds 1.24 electrons, and the two across it 1.05 each on average. These counts move charge from anions to cations, so they compare only between sites with like neighbours, and to about 0.03 electron. In our tests an imbalance of under 0.2 electron followed the gradient poorly.", "At Mg1 and Mg2, a coarser mesh of k-points may change the gradient by up to a quarter, or by 0.04 × 10²¹ V/m² where it is small."]}, "run_times": {"this_property": ["r²SCAN single point with electric field gradients (5 atoms, 4,320 k-points): 7 s on 16 vCPUs (AMD EPYC).", "r²SCAN single point with electric field gradients (5 atoms, 2,025 k-points): 24 s on 4 vCPUs (Intel Xeon).", "r²SCAN single point (5 atoms, 1,008 k-points): 23 s on 4 vCPUs (Intel Xeon).", "Together these used 5.0 vCPU-minutes."]}}